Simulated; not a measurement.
{"formula": "Co", "space_group": "P6_3/mmc", "property": "the elastic constants, and the bulk, shear and Young's moduli, in a hybrid", "method": {"name": "small strains in a hybrid, starting from the crystal as relaxed in HSEsol", "program": "dft", "run_in": "HSEsol", "in_general": "The crystal is strained slightly along each independent direction, in the hybrid that relaxed it and its own magnetic order. Each cell's atoms are relaxed on a coarse k-mesh, and r²SCAN's change of stress on a fine one corrects for that, except in a magnetic or correlated insulator, or where a strain nearly closes r²SCAN's gap. The moduli are Hill's means at 0 K. The DFT code relaxes the crystal and each strained cell's atoms, and gives the stresses. Our own scripts combine them and fit the constants.", "caveats": ["Those differ slightly, which adds to the error of any difference between the runs, and can by itself fail a check."]}, "caution": "Some of these results are doubtful; see the notes after them.", "structure": {"cell": {"a": 2.434, "c": 4.085}, "sites": [["Co", "2c", "1/3", "2/3", 0.25]], "relaxed_in": "HSEsol", "starting_structure": "a measured one from the Crystallography Open Database"}, "values": {"bulk_modulus_in_GPa": null, "shear_modulus_in_GPa": null, "Young's_modulus_in_GPa": null}, "notes_on_the_results": {"notes": ["There are no reliable elastic constants in HSEsol. A strained cell lies 97.6 meV per atom lower than it would if its stress were linear in the strain, so the stresses give no reliable elastic constants. That can happen where a strain lets an open shell's orbitals or spins settle into another state, or where the crystal is near an instability.", "A linear fit to the stresses all the same gives, in GPa, C₁₁ = 443, C₁₂ = 141, C₁₃ = 90.6, C₃₃ = 32.7, C₄₄ = 9.7 (atoms relaxed under strains of about 2%, x along a and y in the plane of a and b). Hill's mean of those gives a bulk modulus of 91.5 GPa and a shear modulus of 41.1 GPa. These numbers may be far off, and don't count as results."]}, "run_times": {"this_calculation": ["r²SCAN relaxation in a fixed cell for the elastic constants, 5 runs (2 atoms, 21,780 k-points, spin-polarised): from 11 s (1 step) to 7.6 min (11 steps) on 16 vCPUs (AMD EPYC), summing to 12 min.", "HSEsol relaxation in a fixed cell for the elastic constants, 5 runs (2 atoms, 2,560 k-points, spin-polarised): from 2.0 min (1 step) to 27 min (6 steps) on 16 vCPUs, summing to 62 min.", "r²SCAN single point for the elastic constants, 9 runs (2 atoms, spin-polarised): from 10 s (2,560 k-points) to 33 s (3,564 k-points) on 4 vCPUs (AMD EPYC), summing to 2.7 min.", "r²SCAN single point for the elastic constants, 3 runs (2 atoms, 21,780 k-points, spin-polarised): 23 to 25 s each on 4 vCPUs (AMD EPYC), summing to 72 s.", "r²SCAN single point for the elastic constants, 2 runs (2 atoms, 21,780 k-points, spin-polarised): 37 to 80 s each on 16 vCPUs (AMD EPYC).", "HSEsol single point for the elastic constants, 4 runs (2 atoms, 3,564 k-points, spin-polarised): 2.8 to 13 min each on 16 vCPUs, summing to 30 min.", "Together these used 28 vCPU-hours."]}}